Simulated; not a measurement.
{"formula": "La3Pt2Sn4", "space_group": "C2/m", "property": "optical response and colour of a metal", "method": {"name": "r²SCAN", "program": "dft", "known_error": "In our tests on 21 metals, its reflectance near 633 nm missed the measured one by 4 percentage points in the median, but by 19 to 28 in copper, TiN and AuAl₂, and in an earlier test by 38 in VN."}, "notes": ["The spectrum is that of independent particles, without local fields or spin–orbit coupling. The free electrons' damping isn't calculated, but taken as 0.1 eV. The transitions between bands are smeared by 0.1 eV, and their lifetimes, which would smooth peaks and dips, are left out.", "A reflectance is a flat surface's at normal incidence, and the colour is that of its mirror reflection in daylight. They and ε are means over polarisations. The film is free-standing and has that mean ε, and the sunlight is AM1.5G. The sphere is far smaller than the wavelength, and a value for a range is a mean over photon energy.", "r²SCAN misplaces the f levels of La, so the transitions from or to them are unreliable.", "The lowest plasmon is taken as the first energy at which ε₁ rises through zero with an ε₂ under 2, or under 5 if that zero is sharp. The strongest peak of energy loss can lie far higher. Over 8 eV ε₁ often grazes zero, so the plasmon can be many eV wide, and another zero could have counted. Its energy hasn't been tested against measurement."], "structure": {"cell": {"a": 11.313, "b": 4.825, "c": 9.134, "beta": 106.92}, "sites": [["La", "2a", 0, 0, 0], ["La", "4i", 0.3691, 0, 0.314], ["Pt", "4i", 0.3461, 0, 0.6704], ["Sn", "4i", 0.1073, 0, 0.4232], ["Sn", "4i", 0.2857, 0, 0.9293]], "relaxed_in": "r²SCAN", "starting_structure": "a calculated one from the Alexandria database"}, "values": {"unscreened_plasma_energy_of_free_electrons_eV": 2.69, "least_unscreened_plasma_energy_over_polarisations_eV": 2.12, "polarisation_of_plasmon_and_onset": "in the direction in which the crystal conducts best", "lowest_plasmon_eV": 12.9, "interband_onset_eV": null, "reflectance_percent": {"450 nm": 45, "550 nm": 49, "633 nm": 50, "650 nm": 50}, "permittivity_at_633_nm": {"ε1": 3.1, "ε2": 19}, "interband_ε2": {"0.5 eV": 42, "0.75 eV": 35, "1 eV": 29, "1.25 eV": 21, "1.5 eV": 20, "2 eV": 19, "3 eV": 13, "5 eV": 9.0}, "colour_CIELAB": {"L*": 75, "a*": 0, "b*": 3, "C*": 3}, "sunlight_absorbed_by_an_opaque_piece_percent": 48, "daylight_through_a_10_nm_film_percent": 27, "width_of_hyperbolic_range_eV": 0.0, "absorption_of_a_small_sphere_in_water_um2_per_um3": {"400 to 700 nm": 15, "700 to 1350 nm": 5.7}, "mean_interband_ε2_from_800_to_2500_nm": 28}, "ground_state": {"method": "r²SCAN", "program": "dft", "energy_above_hull_meV_per_atom": 52, "magnetic_order": "none"}, "notes_on_the_results": {"notes": ["The free electrons' plasma energy is 2.69 eV (3.1 at 36° from a, 2.8 along b and 2.1 at 53° from c). The plasmon is given for light polarised in the direction in which the crystal conducts best. That polarisation's ε₁ first rises through zero at 1.36 eV, but with an ε₂ of 21 that is too damped to count as a plasmon. The lowest zero that is sharp, or has little loss, is the plasmon at 12.90 eV.", "For light polarised in the direction in which the crystal conducts best, the ε₂ of the transitions between bands is already over 1 at 0.3 eV, the lowest energy that is looked at, so no onset is given. A clear window, in which it stays under 1 just above the plasmon, is looked for only where the plasmon lies under 5 eV.", "At 633 nm, by axis, ε is −0.61 + 21i at 14° from c, 4.6 + 19i at 31° from a and 5.3 + 17i along b. Depending on the polarisation, the reflectance runs from 47 to 55%, a contrast of 8 points.", "The absorption of a small sphere of it in water has no strong, clear peak between 0.5 and 5 eV, but rises to 55 μm² per μm³ by 5 eV. The sphere's plasmon needs ε₁ near −3.5 and a small ε₂.", "From 2.78 eV to 5.51 eV, ε₁ is negative for one polarisation and positive for another, and that is the widest of several such stretches. But to count as hyperbolic it has to be larger in size than ε₂ in both, and no such range is 0.05 eV wide. Within that stretch it comes nearest at 4.31 eV, where ε is −1.5 + 9.2i at 27° from a and 1.4 + 8.4i at 44° from c."]}, "run_times": {"this_property": ["r²SCAN single point with independent-particle optics (9 atoms, 288 k-points, 144-point k-mesh for the optics, 176 bands, k·p interpolation between the k-points): 54 s on 16 vCPUs (Intel Xeon)."]}}